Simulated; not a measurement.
{"material": "amorphous Sb₃₁As₁₉Se₅₀", "nominal_atomic_percent": {"As": 19.0, "Sb": 31.0, "Se": 50.0}, "how_its_cells_were_made": "A learned potential (a NEP) cooled 6 melts of about 100 atoms (starting temperature 1200 K) at 0.7 K/ps, under 0.3 GPa, and another, PET-MAD, annealed them. VASP, in r²SCAN+rVV10 without spin, then relaxed each glass's atoms and volume at 0 K. The melts were cooled under a load, which was chosen to bring six trial glasses near their measured densities. So fast a quench leaves more disorder than a real glass has, and the composition may really crystallise or unmix.", "cell": "Number 5 of 6. One cell's values scatter about the glass's.", "atoms_in_the_cell": {"As": 19, "Sb": 31, "Se": 50}, "structure": {"method": "A learned potential's quench, last relaxed in r²SCAN+rVV10 by our DFT code.", "cubic_cell_side_angstrom": 14.443, "positions_angstrom": {"As": [[12.33, 3.89, 1.09], [3.2, 14.16, 6.24], [11.32, 10.73, 3.22], [1.48, 3.27, 8.65], [14.37, 4.23, 12.61], [9.39, 10.5, 4.8], [8.15, 13.58, 8.43], [11.13, 8.86, 7.6], [8.97, 9.53, 13.95], [10.31, 11.1, 6.98], [9.48, 8.11, 1.52], [8.25, 11.06, 8.33], [11.28, 5.41, 6.18], [10.76, 3.33, 2.9], [14.25, 3.91, 2.65], [10.15, 8.17, 5.42], [10.91, 5.64, 3.73], [13.21, 2.04, 12.34], [6.96, 10.64, 2.38]], "Sb": [[7.89, 2.03, 4.8], [12.09, 2.94, 6.77], [4.39, 6.22, 10.77], [12.89, 7.62, 11.53], [2.38, 10.24, 13.11], [3.16, 13.49, 3.61], [7.91, 3.79, 10.19], [13.67, 9.29, 6.77], [1.61, 0.87, 11.63], [7.56, 5.36, 6.74], [13.36, 9.27, 0.59], [10.42, 14.07, 7.05], [3.06, 11.35, 6.68], [13.68, 12.76, 13.44], [13.08, 11.29, 9.93], [3.61, 0.11, 9.57], [10.22, 14.3, 2.87], [4.52, 9.92, 3.43], [5.61, 11.93, 11.34], [7.47, 13.51, 14.43], [4.3, 7.88, 7.5], [5.34, 2.36, 13.69], [3.23, 2.98, 2.17], [5.12, 7.61, 0.06], [13.5, 6.39, 3.4], [3.81, 6.06, 4.03], [9.34, 5.63, 13.14], [9.36, 13.4, 10.84], [0.64, 0.48, 5.79], [4.34, 2.19, 5.83], [11.4, 2.58, 10.34]], "Se": [[9.22, 2.01, 11.6], [0.65, 12.38, 11.27], [12.12, 10.65, 13.16], [0.23, 7.64, 13.46], [9.63, 10.8, 10.29], [12.15, 1.94, 4.37], [2.1, 3.48, 11.81], [4.64, 8.52, 12.03], [3.97, 12.29, 13.34], [3.83, 11.48, 9.56], [11.55, 7.28, 0.6], [3.0, 8.87, 0.89], [5.74, 7.61, 3.21], [8.17, 6.2, 1.01], [12.46, 1.68, 0.15], [0.35, 1.23, 9.28], [8.97, 8.02, 12.16], [9.79, 12.72, 0.82], [14.35, 8.96, 9.84], [1.13, 0.65, 3.22], [5.57, 1.47, 3.6], [1.05, 3.05, 6.24], [5.44, 11.09, 5.64], [2.36, 7.79, 5.14], [6.29, 7.06, 9.23], [6.55, 1.96, 7.05], [12.29, 12.91, 3.5], [2.52, 6.84, 9.04], [0.95, 11.62, 0.56], [10.01, 5.23, 10.09], [7.92, 7.91, 6.29], [3.88, 2.72, 8.85], [7.77, 4.65, 4.29], [5.08, 4.35, 0.9], [5.78, 0.13, 11.02], [13.17, 9.58, 4.17], [7.55, 1.58, 0.5], [13.92, 11.88, 7.57], [6.29, 12.92, 2.24], [3.42, 1.0, 0.48], [13.57, 6.21, 6.07], [13.81, 5.38, 10.53], [1.6, 11.55, 4.48], [4.87, 5.51, 6.42], [6.94, 4.84, 12.41], [9.67, 2.27, 7.35], [8.79, 13.46, 4.97], [11.7, 14.2, 10.01], [1.48, 4.63, 1.1], [6.55, 9.92, 0.04]]}}, "density": {"method": "The volume that VASP's r²SCAN+rVV10 gave after the learned potential's quench.", "known_error": "It was about 4% under the measured density in 32 chalcogenide glasses and films.", "g_per_cm3": 5.04}, "thermal_conductivity": {"method": "Calculated by the harmonic theory of Allen and Feldman, in r²SCAN+rVV10 without spin, by our plane-wave PAW DFT code. That relaxed the cell's atoms again at its volume, to 0.003 eV/Å, and found its force constants by perturbation theory, at 300 eV and Γ. They were interpolated to 4×4×4 wavevectors, with the long-ranged forces of the Born charges. A mode's diffusivity sums its couplings to the others by the heat flux, and we gave that sum's delta function a Gaussian's standard deviation of 0.35 meV, which is four spacings of the lower half of the modes. The modes have Bose–Einstein statistics, and the structure is frozen at every temperature. Anharmonicity, the long free paths of sound waves, any electrons' heat and a film's interfaces are left out.", "known_error": "It usually reads low, and it failed its check on changes. For about 35 chalcogenide glasses and films at room temperature, it gave a median of about 0.75 of the measured value, and 0.6 to 1.15 for eight in ten. Most bulk selenides read about 0.7, as did Ge₂Sb₂Te₅, the best-measured film, while one laboratory's films and two Te-rich glasses mostly read high. It followed the changes among bulk Ge–Ga–Se glasses, but among like tellurides it did worse than assuming none. Other temperatures are unchecked, and many such glasses soften or crystallise below 600 K.", "at_300_k_w_per_m_k": 0.151, "along_x_y_and_z_at_300_k_w_per_m_k": [0.144, 0.171, 0.138], "by_temperature_w_per_m_k": {"100 K": 0.136, "150 K": 0.145, "200 K": 0.148, "250 K": 0.15, "300 K": 0.151, "400 K": 0.152, "500 K": 0.152, "600 K": 0.153}}, "dielectric_response": {"method": "Perturbation theory in r²SCAN+rVV10 by our DFT code, on one shifted k-point, with the ions' part from the harmonic modes at Γ. One soft mode can dominate that part in a cell.", "known_error": "These weren't checked against measurements, and defect levels in a quenched cell's gap can inflate them. In 99 chalcogenide cells the electronic constant was a median 6% above that of a method in VASP, and the static one 9%. In this cell, the program warned that the k-points may be too few for this response.", "electronic_dielectric_constant": 11.0, "static_dielectric_constant": 23.9, "mean_born_charges_e": {"As": 0.46, "Sb": 2.81, "Se": -1.92}}, "run_times": ["r²SCAN+rVV10 relaxation, perturbation theory with a field and Allen–Feldman sums in our DFT code (100 atoms): 1,109 s on 16 vCPUs (AMD EPYC)."]}